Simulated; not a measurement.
{"series": "Cl crossing amorphous mononitrides", "what_changes": "the metal", "about": "These values are gathered from the members' own records, and the series may have further members that aren't given here. A pair of members is compared in the methods that have both. The methods disagree on it if two put it in opposite orders, each by more than any stated margin, and it's otherwise too close to tell if one is within that margin. Signs are counted likewise. A percentage is null where the mean size is within the margin. Agreement between methods doesn't show that they're right.", "quantities": [{"quantity": "the solution energy at a cell's lowest site, from the element's gas (or diamond, or α-boron), in eV"}, {"quantity": "the activation energy of permeation: the highest saddle on the lowest endless chain, from the element's gas (or diamond, or α-boron), in eV", "methods_and_checks": ["Plane-wave PAW DFT in VASP 6.6.1, as means over periodic cells of 100 to 120 atoms that learned potentials quenched. The learned potential PET-MAD-S 1.6 mapped the guest's sites and hops. r²SCAN chose among them, and relaxed the lowest site and the highest saddle. PBEsol and RPBE are single points on those structures, scaled to their own volumes of the host, and may themselves prefer others. No value includes vibrations, and the search can miss a lower site or chain. Between the cells of one glass, the activation energy of diffusion has a standard deviation of about 15%. The solution energy's is 0.06 eV for H in alloys and 0.2 eV in nitrides and carbides (of a typical 0.4 eV), 0.2 to 0.3 eV for N, O and F (about 10%), 0.3 to 0.4 eV for B, C and Cl (35 to 50%), and 0.2, 0.45 and 0.7 eV for He, S and Ar (about 20%). Br's is 0.7 eV, as large as its typical value. A smaller difference between two hosts may be chance. This sort of case hasn't been checked against measurements. For H in metallic glasses, the same calculation mostly gave barriers that were too high, by 30 to 80%, and too low a D."], "members": [{"member": "amorphous TiN", "note": "Its record lists doubts.", "RPBE": 2.58}, {"member": "amorphous MoN", "note": "The mean activation energies are over only 1 of the 3 cells. Its record lists doubts.", "RPBE": 3.6}, {"member": "amorphous TaN", "note": "The mean activation energies are over only 2 of the 3 cells. Its record lists doubts.", "RPBE": 4.14}, {"member": "amorphous WN", "note": "The mean activation energies are over only 1 of the 3 cells. Its record lists doubts.", "RPBE": 5.07}], "agreement": {"margin": 0.05, "all methods": {"on_each_member's_sign": {"agree": 4, "disagree": 0}, "on_each_pair's_order": {"agree": 6, "disagree": 0}}}}, {"quantity": "the activation energy of diffusion: the highest saddle on the lowest endless chain, over the lowest site, in eV", "methods_and_checks": ["Plane-wave PAW DFT in VASP 6.6.1, as means over periodic cells of 100 to 120 atoms that learned potentials quenched. The learned potential PET-MAD-S 1.6 mapped the guest's sites and hops. r²SCAN chose among them, and relaxed the lowest site and the highest saddle. PBEsol and RPBE are single points on those structures, scaled to their own volumes of the host, and may themselves prefer others. No value includes vibrations, and the search can miss a lower site or chain. Between the cells of one glass, the activation energy of diffusion has a standard deviation of about 15%. The solution energy's is 0.06 eV for H in alloys and 0.2 eV in nitrides and carbides (of a typical 0.4 eV), 0.2 to 0.3 eV for N, O and F (about 10%), 0.3 to 0.4 eV for B, C and Cl (35 to 50%), and 0.2, 0.45 and 0.7 eV for He, S and Ar (about 20%). Br's is 0.7 eV, as large as its typical value. A smaller difference between two hosts may be chance. This sort of case hasn't been checked against measurements. For H in metallic glasses, the same calculation mostly gave barriers that were too high, by 30 to 80%, and too low a D."], "members": [{"member": "amorphous TiN", "note": "Its record lists doubts.", "RPBE": 3.81}, {"member": "amorphous MoN", "note": "The mean activation energies are over only 1 of the 3 cells. Its record lists doubts.", "RPBE": 4.12}, {"member": "amorphous TaN", "note": "The mean activation energies are over only 2 of the 3 cells. Its record lists doubts.", "RPBE": 4.28}, {"member": "amorphous WN", "note": "The mean activation energies are over only 1 of the 3 cells. Its record lists doubts.", "RPBE": 4.19}], "agreement": {"margin": 0.05, "all methods": {"on_each_member's_sign": {"agree": 4, "disagree": 0}, "on_each_pair's_order": {"agree": 3, "disagree": 1, "too_close_to_tell": 2}}}}]}